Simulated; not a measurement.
{"formula": "YPd4Sn", "space_group": "C2/m", "property": "plasma frequency and Fermi velocity", "method": {"name": "r²SCAN", "program": "The DFT code and BoltzTraP2 26.3.1", "known_error": "In our tests on 28 metals, its plasma frequencies missed the measured ones by 13% in the median and were mostly too high, most of all in the magnets Fe and FeSn, at 1.7 and 2.6 times the measured."}, "notes": ["BoltzTraP2 interpolated the bands from 1513 irreducible k-points. The sums over the Fermi surface are at 300 K, without spin–orbit coupling. The plasma frequency is Drude's, unscreened. All electrons are taken to have one mean free path λ, which isn't calculated. Correlations that make electrons heavier are left out."], "structure": {"cell": {"a": 9.561, "b": 3.661, "c": 6.491, "beta": 110.98}, "sites": [["Y", "2a", 0, 0, 0], ["Pd", "4i", 0.33, 0, 0.1804], ["Pd", "4i", 0.3402, 0, 0.6553], ["Sn", "2c", 0, 0, 0.5]], "relaxed_in": "r²SCAN", "starting_structure": "a calculated one from the Alexandria database"}, "values": {"plasma_frequency_eV": 4.08, "rms_fermi_velocity_1e5_m_per_s": 5.38, "resistivity_times_mean_free_path_1e-16_ohm_m2": 17.2, "lowest_plasma_frequency_eV": 3.71, "highest_plasma_frequency_eV": 4.36, "resistivity_times_mean_free_path_along_best_axis_1e-16_ohm_m2": 15.0, "resistivity_times_mean_free_path_along_worst_axis_1e-16_ohm_m2": 21.6}, "ground_state": {"method": "r²SCAN", "program": "dft", "energy_above_hull_meV_per_atom": 94, "magnetic_order": "none"}, "notes_on_the_results": {"notes": ["The plasma frequency is 4.36 eV along b, 4.16 at 6° from a and 3.71 at 6° from the normal to the ab plane, with a root mean square of 4.08. On their own k-mesh, these sums have 0.39 states per eV and atom at the Fermi level.", "The resistivity times λ is 15.0 × 10⁻¹⁶ Ω m² along b, 16.2 at 10° from the normal to the bc plane and 21.6 at 10° from c, with a harmonic mean of 17.2."]}, "run_times": {"this_property": ["r²SCAN single point with band energies (6 atoms, 450 k-points, bands at 205 k-points): 48 s on 4 vCPUs (Intel Xeon).", "r²SCAN single point with band energies, 4 runs (6 atoms, 450 k-points): from 11 s (bands at 518 k-points) to 22 s (bands at 1,513 k-points) on 16 vCPUs (Intel Xeon), summing to 62 s.", "BoltzTraP2, band interpolation and Boltzmann transport, 3 runs (6 atoms, 4 bands): from 5 s (205 irreducible k-points) to 11 s (1,513 irreducible k-points) on 4 vCPUs (AMD EPYC), summing to 22 s.", "Together these used 21 vCPU-minutes."]}}